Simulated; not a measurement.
{"formula": "ZnGa7Al4", "space_group": "P-1", "property": "orbital make-up of the electronic states", "method": {"name": "r²SCAN, with Löwdin's projections of the states", "program": "our DFT code", "known_error": "In our tests on 61 crystals, our DFT code and VASP agreed within 0.05 eV on a centre and 1 point on a share nine times in ten, but another choice of orbitals often changes a share by 10 to 60% of itself, and typically moves a centre by 0.1 eV, or by 0.3 for an early metal's d and 0.7 for a metal's p."}, "notes": ["Our DFT code projects the states on free atoms' orbitals, made orthogonal by Löwdin's method, and our own script averages over energy, so counts and shares are approximate.", "A shell's centre is the mean energy of the middle 80% of its filled states, over all its element's atoms, and its marks are the means around their 10% and 90% points. Its count includes its share of the bonds, so a formally empty shell has one too.", "In our tests against measurement (in arXiv:1505.05245 and arXiv:2007.11150), r²SCAN put the d states of Zn and Cd 1.6 to 3.2 eV too high.", "Energies are from the Fermi level, and states are counted down to −17 eV. A shell may have gaps between its marks, so its centre is a mean and needn't be a level. Weight in a distant band can pull a mark far out, and the centre too.", "Densities of states are of both spins, and are converged to about 5%, except beside narrow peaks and in dips. Those at the Fermi level are averaged over about 0.1 eV, so beside a steep edge they take in its tail.", "The rest of the states lies in shells that aren't named, such as most elements' outer s, or in no orbital, as between the atoms. Most metals' empty p shells aren't projected on, so their neighbours' counts and shares take in part of that weight."], "values": {"filled_shells": {"Zn 3d": {"electrons_per_atom": 9.9, "centre_eV": -7.88, "lower_mark_eV": -8.2, "upper_mark_eV": -7.4}, "Ga 4s": {"electrons_per_atom": 1.2, "centre_eV": -5.54, "lower_mark_eV": -10.4, "upper_mark_eV": -1.0}, "Ga 4p": {"electrons_per_atom": 2.0, "centre_eV": -4.56, "lower_mark_eV": -9.4, "upper_mark_eV": -0.9}, "Al 3p": {"electrons_per_atom": 1.9, "centre_eV": -4.8, "lower_mark_eV": -9.8, "upper_mark_eV": -0.9}}, "states_at_the_fermi_level_per_eV_per_atom": 0.36, "mean_states_per_eV_per_atom_in_ranges_from_the_fermi_level": {"−1.5 to 0 eV": 0.34, "−0.3 to 0 eV": 0.35, "0 to 0.3 eV": 0.37, "0 to 1.5 eV": 0.37}, "shares_at_the_fermi_level_percent": {"Ga 4p": 39, "Al 3p": 21, "Ga 4s": 20, "the rest": 19}, "states_at_the_fermi_level_per_eV_per_atom_of_its_element": {"Zn 3d": 0.013, "Ga 4s": 0.12, "Ga 4p": 0.25, "Al 3p": 0.23}}, "structure": {"cell": {"a": 4.088, "b": 4.929, "c": 11.154, "alpha": 80.86, "beta": 80.34, "gamma": 65.17}, "sites": [["Zn", "1a", 0, 0, 0], ["Ga", "1g", 0, 0.5, 0.5], ["Ga", "2i", 0.0005, 0.2471, 0.7552], ["Ga", "2i", 0.3319, 0.4168, 0.92], ["Ga", "2i", 0.3367, 0.6715, 0.6637], ["Al", "2i", 0.3332, 0.9157, 0.4154], ["Al", "2i", 0.3295, 0.1664, 0.1663]], "relaxed_in": "r²SCAN", "starting_structure": "a calculated one from the Alexandria database"}, "ground_state": {"method": "r²SCAN", "program": "our DFT code", "energy_above_hull_meV_per_atom": 111, "magnetic_order": "none"}, "notes_on_the_results": {"notes": ["Within 1.5 eV of the Fermi level the density of states, per eV and atom and averaged over about 0.1 eV, is highest (0.39) at +0.95 eV. Within 1.5 eV of the Fermi level it is lowest (0.32) at the lower end of that range."]}, "run_times": {"this_property": ["Our DFT code, r²SCAN single point with density of states (12 atoms, 320 k-points, 1,620-point k-mesh for the density of states): 72 s on 16 vCPUs (AMD EPYC)."]}}